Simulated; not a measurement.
{"formula": "NaCuPO4", "space_group": "P2_12_12_1", "property": "orbital make-up of the electronic states", "method": {"name": "r²SCAN+U (U = 3 eV on Cu), with Löwdin's projections of the states", "program": "our DFT code", "known_error": "In our tests on eleven compounds of Cr to Ni, VASP's U, which acts on other orbitals than our DFT code's, gave the d states 1 to 9 points more of the valence edge, in one made the lowest empty state another band's, and moved the d states' centre up by up to 0.4 eV and the anion's p down by up to 0.6 in the five where those were compared, while another choice of orbitals often changes a share by 10 to 60% of itself."}, "notes": ["Our DFT code projects the states on free atoms' orbitals, made orthogonal by Löwdin's method, and our own script averages over energy, so counts and shares are approximate.", "A shell's centre is the mean energy of the middle 80% of its filled states, over all its element's atoms, and its marks are the means around their 10% and 90% points. Its count includes its share of the bonds, so a formally empty shell has one too.", "What a shell has below the lowest energy that is counted, as in the 2s bands of N, O and F, is left out, so its count can be short.", "Energies are from the valence-band top, and states are counted down to −12 eV. A shell may have gaps between its marks, so its centre is a mean and needn't be a level. Weight in a distant band can pull a mark far out, and the centre too.", "The U lowers the filled states of the shell that it acts on and raises the empty ones, so these figures depend on its size.", "The shares of the highest filled and the lowest empty state are means over any states that are degenerate with them. Those within 0.3 eV can differ, since a flatter band nearby can outweigh that state.", "The rest of the states lies in shells that aren't named, such as most elements' outer s, or in no orbital, as between the atoms. Most metals' empty p shells aren't projected on, so their neighbours' counts and shares take in part of that weight.", "The remaining notes are on the crystal's structure and ground state.", "A real form can lie above another if it is made at high pressure or temperature. DFT can also misrank two forms, as r²SCAN puts rutile above anatase, and hcp Co above bcc.", "In our tests on ten oxides and oxychlorides of divalent Cu, the gap in r²SCAN with a U missed measured ones by 0.4 eV on average, and was from 1.0 too narrow to 0.4 too wide.", "r²SCAN+U can choose the wrong magnetic order, or give one to a crystal that really has none."], "caution": "The crystal's structure or ground state is in some doubt; see the notes after the results.", "structure": {"cell": {"a": 4.784, "b": 7.165, "c": 9.72}, "sites": [["Na", "4a", 0.0184, 0.2308, 0.1875], ["Cu", "4a", -0.0016, 0.0649, 0.5432], ["P", "4a", 0.0679, 0.9763, 0.8666], ["O", "4a", 0.1676, 0.034, 0.7224], ["O", "4a", 0.2002, 0.7811, 0.8962], ["O", "4a", 0.2108, 0.1091, 0.971], ["O", "4a", 0.2485, 0.5216, 0.1227]], "relaxed_in": "r²SCAN+U (U = 3 eV on Cu)", "starting_structure": "a calculated one from the Materials Project"}, "values": {"filled_shells": {"Cu 3d": {"electrons_per_atom": 9.2, "centre_eV": -3.23, "lower_mark_eV": -5.4, "upper_mark_eV": -1.3}, "P 3p": {"electrons_per_atom": 1.1, "centre_eV": -5.19, "lower_mark_eV": -6.5, "upper_mark_eV": -2.5}, "O 2p": {"electrons_per_atom": 5.1, "centre_eV": -3.0, "lower_mark_eV": -6.5, "upper_mark_eV": -0.6}}, "shares_within_0.3_eV_of_the_valence_band_top_percent": {"O 2p": 83, "Cu 3d": 15, "the rest": 2}, "shares_within_0.3_eV_of_the_conduction_band_bottom_percent": {"Cu 3d": 69, "O 2p": 24, "P 3p": 1, "the rest": 6}, "shares_of_the_highest_filled_state_percent": {"O 2p": 83, "Cu 3d": 15, "the rest": 2}, "shares_of_the_lowest_empty_state_percent": {"Cu 3d": 70, "O 2p": 22, "P 3p": 2, "the rest": 6}}, "ground_state": {"method": "r²SCAN+U", "program": "our DFT code", "energy_above_hull_meV_per_atom": 7, "magnetic_order": "antiferromagnetic"}, "notes_on_the_results": {"notes": ["The remaining notes are on the crystal's structure and ground state.", "The crystal lies 7 meV per atom above another structure of this formula, a measured one (COD 2001497) in space group P2_1/c.", "The electrons with a U may settle in several states, and this is the lowest that a search found in this cell."]}, "run_times": {"this_property": ["Our DFT code, r²SCAN+U single point with density of states (28 atoms, 72 k-points, 576-point k-mesh for the density of states, spin-polarised): 5.0 min on 16 vCPUs (AMD EPYC)."]}}